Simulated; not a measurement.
{"formula": "BaCaSe2", "space_group": "R-3m", "property": "electronic permittivity and Born charges", "method": {"name": "HSE06 perturbation theory, with the ions held, on the structure from r²SCAN+rVV10", "program": "dft", "known_error": "In our tests of HSE06 on 19 crystals without moments, the electronic permittivity was typically 2% from the measured one, and at worst 35% too low."}, "notes": ["The indices and the reflectance, at normal incidence, hold well below the gap and above the vibrations, and the polarisability is by Clausius and Mossotti's relation. A single permittivity is a mean over directions, and the single index and the reflectance follow from the mean electronic permittivity. The principal indices are listed lowest first, and the birefringence is their spread.", "Tensors have x along a and y in the plane of a and b, and a Born tensor is that of the atom at its site's listed position, with a row for each direction of the field.", "The structure's stability wasn't tested in HSE06.", "The remaining notes are on the crystal's structure and ground state.", "The gap in r²SCAN+rVV10 is typically 20 to 30% too narrow, by our tests."], "structure": {"cell": {"a": 4.416, "c": 21.794}, "sites": [["Ba", "3a", 0, 0, 0], ["Ca", "3b", 0, 0, 0.5], ["Se", "6c", 0, 0, 0.241]], "relaxed_in": "r²SCAN+rVV10", "starting_structure": "a calculated one from the Alexandria database"}, "values": {"electronic_permittivity": 4.94, "refractive_index": 2.22, "principal_refractive_indices": [2.216, 2.216, 2.235], "birefringence": 0.019, "reflectance_below_the_gap": 0.144, "electronic_polarisability_Å3_per_formula_unit": 16.6, "electronic_permittivity_tensor": [[4.91, 0, 0], [0, 4.91, 0], [0, 0, 4.99]], "born_charges_e": [{"site": "Ba", "mean": 2.57, "tensor": [[2.48, 0, 0], [0, 2.48, 0], [0, 0, 2.74]]}, {"site": "Ca", "mean": 2.34, "tensor": [[2.41, 0, 0], [0, 2.41, 0], [0, 0, 2.21]]}, {"site": "Se", "mean": -2.45, "tensor": [[-2.44, 0, 0], [0, -2.44, 0], [0, 0, -2.47]]}]}, "ground_state": {"method": "r²SCAN+rVV10", "program": "dft", "energy_above_hull_meV_per_atom": 40, "magnetic_order": "none"}, "run_times": {"this_property": ["HSE06 single point (4 atoms, 32 k-points): 6 s on 16 vCPUs (Intel Xeon).", "HSE06 DFPT permittivity and Born charges with their ground state (4 atoms, 32 k-points, further k-points of its own for the field's response): 57 s on 16 vCPUs (Intel Xeon).", "Together these used 17 vCPU-minutes."]}}